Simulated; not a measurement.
{"what": "Modifying a surface, as before an etch: OH replaced by Br, on hydroxylated wurtzite ZnO(0001), with 5.6 bridging OH per nm²", "coverage": "6 exchanges in the cell, which is 5.5 per nm², or 1/2 for each (1×1) cell of the unreconstructed face", "series": "The coverage changes, through 1, 2, 4 and 6 in the cell.", "method": "Plane-wave PAW DFT in our DFT code, with a smooth cutoff centred on 570 eV, a Γ-centred 2×2 mesh, a dipole correction, and Gaussian smearing of 0.02 eV, extrapolated to zero. Slabs and gases were relaxed in r²SCAN+rVV10. RPBE, rev-vdW-DF2 and HSE06 are single points on the r²SCAN+rVV10 structures and lattice, and of those only rev-vdW-DF2 has dispersion. The cell keeps the untreated lattice, so a modified layer can be strained. Energies have no zero-point, thermal or spin–orbit terms, and none is a barrier. Each slab's energy had a search for lower electronic states, spin-polarised ones included (a lighter one in HSE06). Each gas is the lowest of a few shapes, in each functional's own lowest spin, which needn't be the measured ground state.", "starting_surface": "Zn₄₈H₁₂O₅₄, over 108.1 Å². The slab was cut from the bulk crystal, with 4 bilayers, of which the lowest 2 are held. It has one OH for every two top Zn, at places that were sought with the learned potential PET-MAD and ranked in r²SCAN+rVV10. Its back has H on half of the O, which fills its bands. The slab is undoped, so the field of the crystal's spontaneous polarisation isn't screened by carriers.", "search": "Basin hopping with short anneals, on the learned potentials PET-MAD-XS and PET-MAD-S (1.6), which have no spin, tried 15,155 structures, with the added atoms on the surface, in its bonds and beneath it. The lowest structures with other added elements were also tried here, first on a learned potential. The surface's own atoms could move, but none was added or lost beyond the exchange, which fixes only the net composition. A structure didn't count if a molecule had come off (but for a hydride that hydrogen bonds hold), if two like added atoms had bonded, if one lay among the held atoms, or if it stood over 6 Å above the starting top. DFT calculated 16 of them and relaxed 13, with PET-MAD-S choosing the optimiser's steps. The lowest in this cell needn't be the real surface's form, nor one that it can reach.", "known_errors": "This surface's values haven't been checked against measurements. On elemental metals, r²SCAN+rVV10 overbound 14 measured adatoms by a mean 12% of their bonds (0.41 eV), and RPBE erred by 5%. Against nine measured enthalpies of reactions among main-group gases, the bare electronic energies were off by a mean 2% (0.16 eV) in r²SCAN+rVV10, 8% in RPBE, 5% in rev-vdW-DF2 and 2% in HSE06. Against four of tungsten's fluorides, which also lack spin–orbit coupling, r²SCAN+rVV10 overbound by a mean 7% (0.9 eV). Removal energies haven't been checked against measurements, and aren't etch rates. They can jump by several eV between coverages, with how well the hole heals. Of about 1,600 whose remaining atoms another calculation also reached, a fifth were over 10% lower with the rest in its lowest known form. RPBE's removal energies can be far below the others'. In one test each on Si, TiN and HfO₂, relaxing the slabs in RPBE at its own volume raised them by 1, 5 and 19% (up to 0.65 eV), which closed under a fifth of that difference. A second search, twice as hard and from another seed, ended over 0.05 eV a cell above or below the first in 3 of 78 plain overlayers, and in 33 of 76 rebuilt layers. Those 33 differed by a median 3% of the mean reaction energy (0.04 eV), and four by over 10%. On the same structures and one k-point, VASP differed from our DFT code by a mean 0.7% in both 173 reaction energies (0.01 eV) and 100 removal energies (0.03 eV).", "lowest_structure_in_r²SCAN+rVV10": "The added atoms lie on the surface, and break none of its back bonds.", "reaction_energies_eV (negative is downhill)": [{"reaction": "OH(surface) + HBr(g) → Br(surface) + H₂O(g)", "mean_from_the_starting_surface": {"r²SCAN+rVV10": -1.13, "RPBE": -1.03, "rev-vdW-DF2": -1.09, "HSE06": -1.13}, "methods_on_its_sign": "they agree", "mean_from_4_to_6_in_the_cell": {"r²SCAN+rVV10": -0.82, "RPBE": -0.73, "rev-vdW-DF2": -0.81, "HSE06": -0.79}}, {"reaction": "OH(surface) + 1/2 Br₂(g) → Br(surface) + 1/2 O₂(g) + 1/2 H₂(g)", "mean_from_the_starting_surface": {"r²SCAN+rVV10": 0.83, "RPBE": 0.85, "rev-vdW-DF2": 0.89, "HSE06": 0.95}, "methods_on_its_sign": "they agree"}], "taking_off_an_atom": {"about": "The energy to take one atom of the surface into the gas, alone or with ligands from within 5 Å. PET-MAD-S ranked up to 12 unlike atoms that have enough within that reach, mostly with only their own and the nearest others, and DFT relaxed what the easiest of those left behind. That had no further search, so each value is an upper bound on its reaction's energy in this cell. A lone atom was taken from a modified site. Bonds and moves are net changes, since a like atom can drop into the hole. Only these products were tried.", "from_this_surface": [{"leaves_as": "ZnBr₂(g)", "its_unpaired_electrons_in_r²SCAN+rVV10": 0, "energy_eV": {"r²SCAN+rVV10": 3.88, "RPBE": 1.9, "rev-vdW-DF2": 3.34, "HSE06": 2.78}, "methods_on_the_sign": "they agree", "bonds_cut": {"Zn–O": 3, "Zn–Br": 4}, "its_ligands": "It had 1 of its 2 ligands, and took 1 from other atoms.", "atoms_tried": 3, "largest_move_of_the_rest_Å": 0.53}]}, "the_modified_layer": {"about": "All in r²SCAN+rVV10, as means over each group. For the surface's own atoms, two numbers are the values before and after the modification. Bonds are judged by distance. A back bond joins two of the starting surface's atoms, other than H and terminal groups, and counts as broken once it's 25% longer or another atom has gone into it. ICOHP (more negative for a stronger covalent bond, and not a bond energy) and the bond order ICOBI come from our DFT code's own, still provisional projection, and compare only between bonds of the same elements. Bader's charges are left out where their basins are in doubt. Löwdin's depend on the projection, and show only trends.", "added_atoms": [{"atoms": "3 Br, bonded to 2 Zn", "height_over_those_Å": 2.02, "Bader_charge_e": -0.55, "Löwdin_charge_e": -0.54, "Br–Zn": {"length_Å": 2.518, "ICOHP_eV": -1.54, "ICOBI": 0.27}}, {"atoms": "3 Br, bonded to 3 Zn", "height_over_those_Å": 1.88, "Bader_charge_e": -0.55, "Löwdin_charge_e": -0.53, "Br–Zn": {"length_Å": 2.645, "range_Å": [2.44, 2.76], "ICOHP_eV": -1.16, "ICOBI": 0.2}}], "lowest_and_highest_added_atom_over_the_starting_top_Å": [-0.26, -0.22], "mean_distance_to_the_nearest_like_added_atom_Å": {"Br": 3.88}, "the_surface's_atoms": [{"atoms": "9 Zn, bonded to 1 Br of the added atoms", "rise_Å": -0.02, "Bader_charge_e": [1.31, 1.23], "change_of_Löwdin_charge_e": -0.04, "back_bonds_an_atom": {"before": 4.4, "kept": 3.0, "lost_in_the_exchange": 1.4}, "kept_back_bonds": {"to": "O", "length_Å": [1.981, 1.975], "ICOHP_eV": [-1.97, -1.98], "ICOBI": [0.256, 0.257]}}, {"atoms": "3 Zn, bonded to 2 Br of the added atoms", "rise_Å": 0.11, "Bader_charge_e": [1.32, 1.26], "change_of_Löwdin_charge_e": -0.05, "back_bonds_an_atom": {"before": 4.7, "kept": 3.0, "lost_in_the_exchange": 1.7}, "kept_back_bonds": {"to": "O", "length_Å": [2.001, 2.014], "ICOHP_eV": [-1.89, -1.81], "ICOBI": [0.247, 0.235]}}], "broken_back_bonds_in_the_cell": 0}, "levels_eV": {"about": "The edges are the highest filled and lowest empty levels on the mesh, from the vacuum over the top face. The whole slab's are often states of its untreated back. They are a thin slab's, which may be surface states, and aren't the bulk's ionisation energy or electron affinity.", "edges": {"r²SCAN+rVV10": {"before": {"whole_slab": [-4.23, -2.66]}, "after": {"whole_slab": [-7.24, -5.48]}}, "HSE06": {"before": {"whole_slab": [-5.0, -2.15]}, "after": {"whole_slab": [-8.0, -5.13]}}}, "rise_of_the_vacuum_level_over_the_held_atoms'_potential": {"r²SCAN+rVV10": 2.97, "RPBE": 2.82, "rev-vdW-DF2": 2.75, "HSE06": 3.15}}, "other_structures": {"others_that_r²SCAN+rVV10_relaxed_to_within_0.01_to_0.2_eV_a_cell": 4, "some_with_other_sites_or_bonds (which needn't be the next lowest)": [{"r²SCAN+rVV10_energy_above_this_one_eV_a_cell": 0.2, "added_atoms": "3 Br bonded to 2 Zn; 3 Br bonded to 3 Zn. Broken bonds of the surface's own: 12. New ones: 12."}]}, "structure": {"about": "Relaxed in r²SCAN+rVV10, in Cartesian Å, and without its 78 deepest atoms.", "cell": [[11.174, 0.0, 0.0], [-5.587, 9.677, 0.0], [0.0, 0.0, 31.0]], "added": ["Br -0.50 5.71 13.44", "Br 5.09 3.90 13.44", "Br -4.88 9.64 13.44", "Br 2.90 7.71 13.41", "Br 8.49 1.88 13.41", "Br -0.43 9.64 13.40"], "others": ["Zn 3.63 9.64 11.60", "Zn 0.85 8.04 11.59", "Zn 6.44 1.56 11.59", "Zn -1.87 6.32 11.42", "Zn 3.71 3.29 11.42", "Zn -4.70 8.14 11.42", "Zn 0.89 1.46 11.42", "Zn 6.30 4.79 11.42", "Zn 0.72 4.81 11.42", "Zn 3.58 6.53 11.38", "Zn 9.16 3.07 11.38", "Zn -1.80 9.64 11.37", "O 7.36 6.42 11.00", "O 1.78 3.19 11.00", "O 1.78 9.64 10.84", "O 7.27 3.22 10.79", "O 1.69 6.39 10.79", "O 4.63 8.10 10.76", "O -0.99 7.93 10.76", "O 4.59 1.67 10.76", "O 10.22 1.51 10.76", "O -3.62 9.64 10.69", "O 4.47 4.97 10.67", "O -1.12 4.64 10.67"]}, "run_times": ["r²SCAN+rVV10 relaxation of the starting surface in our DFT code, with other functionals' single points (114 atoms): 723 s on 16 vCPUs (AMD EPYC).", "r²SCAN+rVV10 relaxations of a gas in our DFT code, with other functionals' single points, 6 runs (2 to 3 atoms): 29 to 800 s each on 8 vCPUs (AMD EPYC).", "r²SCAN+rVV10 relaxations with the treatment undone, in our DFT code (114 atoms): 236 s on 16 vCPUs (Intel Xeon).", "HSE06 single points in our DFT code, from r²SCAN+rVV10's states, 2 runs (108 to 114 atoms): 49 to 54 s each on one H200.", "basin hopping on the learned potentials PET-MAD-XS and PET-MAD-S (1.6), 2 runs (108 atoms): 1,081 to 1,261 s each on 16 vCPUs (AMD EPYC).", "r²SCAN+rVV10 relaxations of a coverage's candidates in our DFT code, with other functionals' single points (108 atoms): 2,316 s on 16 vCPUs (Intel Xeon).", "relaxations with a learned potential, and not DFT (108 atoms): 2 s on one shared H100.", "r²SCAN+rVV10 relaxations of the surfaces that products leave behind, in our DFT code, with other functionals' single points (105 atoms): 381 s on 16 vCPUs (AMD EPYC)."]}